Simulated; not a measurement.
{"formula": "Ti4Co3Zn", "space_group": "Pmmm", "property": "electric field gradients and quadrupole couplings", "method": {"name": "r²SCAN", "program": "dft", "known_error": "In our tests on 74 crystals, none a known magnet or with a U, 83 quadrupole couplings lay typically 10% from the measured ones, but small ones can be far off, and in four salts with nearly degenerate d orbitals Fe's Mössbauer splittings were mostly 1.6 to 3 times too large."}, "notes": ["The gradients are for atoms at rest. Vzz is the tensor's principal value of largest size. A coupling is the size of eQVzz/h, for the isotope's tabulated quadrupole moment Q (Stone, IAEA, INDC(NDS)-0833, 2021). A site's number counts its element's sites in the structure's order.", "The gradients are those of the magnetic state, whose order, uneven filling of the orbitals or slight distortion can give a site a gradient or an asymmetry that the structure's symmetry forbids. Where it makes a site's atoms differ, the largest is given. An NQR line leaves out the hyperfine field of that order, which would split it.", "The remaining notes are on the crystal's structure and ground state.", "r²SCAN puts the magnetic metals Cr, Fe and Co too low in energy beside many of their compounds, so one that has been made can seem unstable, most of all where that element is among its competing phases.", "r²SCAN can give a metal moments that are too large, or that the real one lacks, and can choose the wrong order."], "caution": "Some of these results are doubtful; see the notes after them.", "structure": {"cell": {"a": 3.024, "b": 4.293, "c": 8.527}, "sites": [["Ti", "1a", 0, 0, 0], ["Ti", "1c", 0, 0, 0.5], ["Ti", "2r", 0, 0.5, 0.2413], ["Co", "1f", 0.5, 0.5, 0], ["Co", "2s", 0.5, 0, 0.2512], ["Zn", "1h", 0.5, 0.5, 0.5]], "relaxed_in": "r²SCAN", "starting_structure": "a calculated one from the Alexandria database"}, "values": {"sites": {"Ti1": {"Vzz_1e21_V_per_m2": 0.29, "asymmetry": 0.21, "isotope": "49Ti", "quadrupole_coupling_size_MHz": 1.75, "highest_NQR_line_MHz": 0.374}, "Ti2": {"Vzz_1e21_V_per_m2": 1.8, "asymmetry": 0.26, "isotope": "49Ti", "quadrupole_coupling_size_MHz": 10.8, "highest_NQR_line_MHz": 2.29}, "Ti3": {"Vzz_1e21_V_per_m2": -1.08, "asymmetry": 0.58, "isotope": "49Ti", "quadrupole_coupling_size_MHz": 6.48, "highest_NQR_line_MHz": 1.34}, "Co1": {"Vzz_1e21_V_per_m2": -1.16, "asymmetry": 0.48, "Vzz_axis": "along b", "isotope": "59Co", "quadrupole_coupling_size_MHz": 11.8, "highest_NQR_line_MHz": 2.46}, "Co2": {"Vzz_1e21_V_per_m2": -0.2, "asymmetry": 0.05, "Vzz_axis": "along a", "isotope": "59Co", "quadrupole_coupling_size_MHz": 2.01, "highest_NQR_line_MHz": 0.431}, "Zn": {"Vzz_1e21_V_per_m2": -0.21, "asymmetry": 0.93, "isotope": "67Zn", "quadrupole_coupling_size_MHz": 0.617, "highest_NQR_line_MHz": 0.165}}}, "ground_state": {"method": "r²SCAN", "program": "dft", "energy_above_hull_meV_per_atom": 37, "magnetic_order": "ferromagnetic", "kind_of_order_is_decided_in_this_method": false}, "notes_on_the_results": {"notes": ["At Co2, a coarser mesh of k-points changes the gradient by 6%.", "By Löwdin's projections, Co1's d orbitals hold 7.78 electrons, and dxy + dx²−y² − (dxz + dyz)/2 − dz² is −0.02, with z along the axis of Vzz; Co2's d orbitals hold 7.76 electrons, and dxy + dx²−y² − (dxz + dyz)/2 − dz² is −0.02, with z along the axis of Vzz. These counts move charge from anions to cations, so they compare only between sites with like neighbours, and to about 0.03 electron. A positive imbalance makes Vzz more positive, but uneven p orbitals, which aren't counted, often outweigh it.", "At Ti1, Ti2, Ti3 and Zn, a coarser mesh of k-points may change the gradient by up to a quarter, or by 0.04 × 10²¹ V/m² where it is small.", "Where the asymmetry is near 1, Vzz's sign and axis say little.", "The remaining notes are on the crystal's structure and ground state.", "The magnetic order is undecided, since the lowest states are too close to rank with confidence."]}, "run_times": {"this_property": ["r²SCAN single point with electric field gradients, 2 runs (8 atoms, spin-polarised): 55 s (1,650 k-points) and 96 s (3,458 k-points) on 16 vCPUs (AMD EPYC).", "r²SCAN single point (8 atoms, 768 k-points, spin-polarised): 41 s on 16 vCPUs (AMD EPYC).", "Together these used 51 vCPU-minutes."]}}